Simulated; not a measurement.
{"formula": "Zn2SnSiN4", "space_group": "Pmn2_1", "property": "dielectric response", "method": {"name": "r²SCAN perturbation theory, at 0 K", "program": "dft", "known_error": "In our tests against measurements, in r²SCAN, electronic permittivities of main-group and closed-shell compounds were typically 4% too high (65 crystals), and static ones under 20 were 4% off (85, mostly measured at room temperature)."}, "notes": ["The indices and the reflectance, at normal incidence, hold well below the gap and above the vibrations, and the polarisability is by Clausius and Mossotti's relation. A single permittivity is a mean over directions, and the single index and the reflectance follow from the mean electronic permittivity. The principal indices are listed lowest first, and the birefringence is their spread.", "Tensors have x along a and y in the plane of a and b, and a Born tensor is that of the atom at its site's listed position, with a row for each direction of the field. An element's sites are numbered in the structure's order.", "The listed frequencies are harmonic, at Γ and transverse, with each degenerate set given once. Stability away from Γ wasn't calculated.", "The static permittivity is for a cell that keeps its shape, so it leaves out any part from a piezoelectric strain.", "The values leave out spin–orbit coupling.", "The remaining notes are on the crystal's structure and ground state.", "The gap in r²SCAN is typically 20 to 30% too narrow, by our tests."], "caution": "Some of these results are doubtful; see the notes after them.", "values": {"static_permittivity": 10.5, "electronic_permittivity": 5.61, "ionic_permittivity": 4.86, "refractive_index": 2.37, "principal_refractive_indices": [2.328, 2.38, 2.398], "birefringence": 0.07, "reflectance_below_the_gap": 0.165, "electronic_polarisability_Å3_per_formula_unit": 13.6, "static_permittivity_tensor": [[10.7, 0, 0], [0, 9.63, 0], [0, 0, 11.1]], "electronic_permittivity_tensor": [[5.67, 0, 0], [0, 5.42, 0], [0, 0, 5.75]], "born_charges_e": [{"site": "Zn", "mean": 2.0, "tensor": [[1.8, -0.08, -0.12], [0.15, 2.16, 0.02], [0.1, -0.11, 2.06]]}, {"site": "Sn", "mean": 3.48, "tensor": [[3.63, 0, 0], [0, 3.12, -0.06], [0, -0.02, 3.68]]}, {"site": "Si", "mean": 3.03, "tensor": [[3.37, 0, 0], [0, 2.62, -0.2], [0, 0.49, 3.1]]}, {"site": "N1", "mean": -2.62, "tensor": [[-2.35, 0, 0], [0, -2.81, -0.23], [0, -0.44, -2.69]]}, {"site": "N2", "mean": -2.65, "tensor": [[-2.33, 0, 0], [0, -2.28, 0.22], [0, -0.03, -3.33]]}, {"site": "N3", "mean": -2.62, "tensor": [[-2.95, -0.3, 0.26], [-0.19, -2.48, 0.16], [0.14, 0.07, -2.43]]}], "infrared_active_frequencies_cm-1": [119, 141, 154, 172, 175, 193, 193, 198, 202, 213, 224, 341, 346, 358, 359, 399, 499, 505, 506, 512, 563, 579, 584, 592, 603, 614, 639, 654, 766, 776, 792, 792, 813, 816, 832], "permittivity_that_each_adds": [0.0, 0.0, 0.02, 0.02, 0.0, 0.01, 0.0, 0.02, 0.0, 0.01, 0.0, 0.67, 0.81, 0.81, 0.04, 0.0, 0.13, 0.15, 0.05, 0.05, 0.01, 0.23, 0.45, 0.18, 0.0, 0.19, 0.1, 0.0, 0.4, 0.04, 0.0, 0.11, 0.03, 0.24, 0.07], "other_optical_frequencies_cm-1": [120, 122, 154, 190, 376, 419, 502, 565, 616, 780], "highest_polar_longitudinal_frequency_cm-1": 893}, "structure": {"cell": {"a": 6.348, "b": 5.623, "c": 5.256}, "sites": [["Zn", "4b", 0.2486, 0.1654, 0], ["Sn", "2a", 0, 0.347, 0.5001], ["Si", "2a", 0, 0.6733, 0.0013], ["N", "2a", 0, 0.3771, 0.8934], ["N", "2a", 0, 0.6765, 0.3331], ["N", "4b", 0.2246, 0.8224, 0.8881]], "relaxed_in": "r²SCAN", "starting_structure": "a calculated one from the Alexandria database"}, "ground_state": {"method": "r²SCAN", "program": "dft", "energy_above_hull_meV_per_atom": 21, "magnetic_order": "none"}, "notes_on_the_results": {"notes": ["The k-mesh may be coarse for the vibrations. It wasn't refined further, since a small error in their forces would change the static permittivity by under 4%.", "Of the 4.86 that the ions add to the mean permittivity, 0.81 comes from the vibration at 346 cm⁻¹ (kinetic energy 38% N, 36% Si, 14% Zn and 12% Sn), 0.81 from that at 358 cm⁻¹ (48% N, 27% Si, 13% Sn and 12% Zn) and 0.67 from that at 341 cm⁻¹ (40% Si, 33% N and 23% Zn). The polar vibrations' mean frequency, weighted by what each adds and taken over inverse squares, is 433 cm⁻¹. That leaves out those under 341 cm⁻¹, which together add only 0.10.", "The lowest optical vibration's kinetic energy is 54% Sn and 37% Zn, and the highest one's 71% N and 29% Si."]}, "run_times": {"this_property": ["r²SCAN DFPT Γ-point phonons, permittivity and Born charges with their ground state (16 atoms, 96 k-points, further k-points of its own for the field's response): 69 s on 16 vCPUs (AMD EPYC)."]}}